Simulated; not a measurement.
{"formula": "C8H10N4O4S", "space_group": "P-1", "property": "electric field gradients and quadrupole couplings", "method": {"name": "r²SCAN+rVV10", "program": "dft", "known_error": "In our tests on 74 crystals, 83 quadrupole couplings of various elements lay typically 10% from the measured ones, and within 25% four times in five, though small ones can be far off."}, "notes": ["The gradients are for atoms at rest. Vzz is the tensor's principal value of largest size. A coupling is the size of eQVzz/h, for the isotope's tabulated quadrupole moment Q (Stone, IAEA, INDC(NDS)-0833, 2021). A site's number counts its element's sites in the structure's order.", "Our tests had no ²H, and no ¹⁴N in a molecule. Where water or a CH₃, NH₃ or NH₄ group turns, a measured coupling is an average, and can be far smaller."], "caution": "The crystal's structure or ground state is in some doubt; see the notes after the results.", "structure": {"cell": {"a": 5.999, "b": 7.166, "c": 12.184, "alpha": 76.04, "beta": 84.74, "gamma": 88.4}, "sites": [["C", "2i", 0.0822, 0.3271, 0.3973], ["C", "2i", 0.09, 0.2459, 0.6011], ["C", "2i", 0.1301, 0.7525, 0.5872], ["C", "2i", 0.1253, 0.8304, 0.3861], ["C", "2i", 0.1622, 0.1948, 0.9896], ["C", "2i", 0.1923, 0.3243, 0.4926], ["C", "2i", 0.2183, 0.2537, 0.6991], ["C", "2i", 0.2359, 0.8319, 0.4806], ["H", "2i", -0.0032, 0.066, 0.8157], ["H", "2i", 0.1009, 0.6894, 0.9374], ["H", "2i", 0.1313, 0.6864, 0.079], ["H", "2i", 0.1577, 0.3909, 0.3127], ["H", "2i", 0.2118, 0.8875, 0.3032], ["H", "2i", 0.357, 0.3871, 0.4834], ["H", "2i", 0.3959, 0.062, 0.9007], ["H", "2i", 0.3733, 0.4483, 0.1474], ["H", "2i", 0.4016, 0.8918, 0.4712], ["H", "2i", 0.4518, 0.6028, 0.208], ["O", "2i", 0.1699, 0.6528, 0.7789], ["O", "2i", 0.3321, 0.5687, 0.1674], ["O", "2i", 0.3948, 0.3434, 0.6849], ["O", "2i", 0.4123, 0.8546, 0.6753], ["N", "2i", 0.0376, 0.7228, 0.0102], ["N", "2i", 0.1313, 0.1564, 0.8033], ["N", "2i", 0.246, 0.753, 0.6873], ["N", "2i", 0.253, 0.1455, 0.8954], ["S", "2i", 0.3096, 0.1455, 0.1074]], "relaxed_in": "r²SCAN+rVV10", "starting_structure": "a measured one from the Crystallography Open Database"}, "values": {"sites": {"C1": {"Vzz_1e21_V_per_m2": 3.69, "asymmetry": 0.39}, "C2": {"Vzz_1e21_V_per_m2": 2.58, "asymmetry": 0.59}, "C3": {"Vzz_1e21_V_per_m2": -3.28, "asymmetry": 0.57}, "C4": {"Vzz_1e21_V_per_m2": 3.17, "asymmetry": 0.13}, "C5": {"Vzz_1e21_V_per_m2": 2.92, "asymmetry": 0.49}, "C6": {"Vzz_1e21_V_per_m2": 3.28, "asymmetry": 0.15}, "C7": {"Vzz_1e21_V_per_m2": 3.36, "asymmetry": 0.58}, "C8": {"Vzz_1e21_V_per_m2": 3.33, "asymmetry": 0.24}, "H1": {"Vzz_1e21_V_per_m2": 2.99, "asymmetry": 0.25, "isotope": "2H", "quadrupole_coupling_size_MHz": 0.206, "highest_NQR_line_MHz": 0.168}, "H2": {"Vzz_1e21_V_per_m2": 3.46, "asymmetry": 0.15, "isotope": "2H", "quadrupole_coupling_size_MHz": 0.239, "highest_NQR_line_MHz": 0.189}, "H3": {"Vzz_1e21_V_per_m2": 2.76, "asymmetry": 0.18, "isotope": "2H", "quadrupole_coupling_size_MHz": 0.191, "highest_NQR_line_MHz": 0.152}, "H4": {"Vzz_1e21_V_per_m2": 2.62, "asymmetry": 0.05, "isotope": "2H", "quadrupole_coupling_size_MHz": 0.181, "highest_NQR_line_MHz": 0.138}, "H5": {"Vzz_1e21_V_per_m2": 2.79, "asymmetry": 0.09, "isotope": "2H", "quadrupole_coupling_size_MHz": 0.193, "highest_NQR_line_MHz": 0.149}, "H6": {"Vzz_1e21_V_per_m2": 2.85, "asymmetry": 0.03, "isotope": "2H", "quadrupole_coupling_size_MHz": 0.197, "highest_NQR_line_MHz": 0.149}, "H7": {"Vzz_1e21_V_per_m2": 2.85, "asymmetry": 0.26, "isotope": "2H", "quadrupole_coupling_size_MHz": 0.197, "highest_NQR_line_MHz": 0.16}, "H8": {"Vzz_1e21_V_per_m2": 3.97, "asymmetry": 0.11, "isotope": "2H", "quadrupole_coupling_size_MHz": 0.274, "highest_NQR_line_MHz": 0.214}, "H9": {"Vzz_1e21_V_per_m2": 2.88, "asymmetry": 0.04, "isotope": "2H", "quadrupole_coupling_size_MHz": 0.199, "highest_NQR_line_MHz": 0.151}, "H10": {"Vzz_1e21_V_per_m2": 3.56, "asymmetry": 0.13, "isotope": "2H", "quadrupole_coupling_size_MHz": 0.246, "highest_NQR_line_MHz": 0.193}, "O1": {"Vzz_1e21_V_per_m2": -22.1, "asymmetry": 0.67, "isotope": "17O", "quadrupole_coupling_size_MHz": 13.7, "highest_NQR_line_MHz": 3.82}, "O2": {"Vzz_1e21_V_per_m2": -14.5, "asymmetry": 0.79, "isotope": "17O", "quadrupole_coupling_size_MHz": 9.0, "highest_NQR_line_MHz": 2.47}, "O3": {"Vzz_1e21_V_per_m2": -14.2, "asymmetry": 0.33, "isotope": "17O", "quadrupole_coupling_size_MHz": 8.77, "highest_NQR_line_MHz": 2.58}, "O4": {"Vzz_1e21_V_per_m2": -22.2, "asymmetry": 0.66, "isotope": "17O", "quadrupole_coupling_size_MHz": 13.8, "highest_NQR_line_MHz": 3.85}, "N1": {"Vzz_1e21_V_per_m2": -6.1, "asymmetry": 0.55, "Vzz_axis": "at 89° to the line to its nearest atom, an H", "isotope": "14N", "quadrupole_coupling_size_MHz": 3.02, "highest_NQR_line_MHz": 2.68}, "N2": {"Vzz_1e21_V_per_m2": -10.8, "asymmetry": 0.69, "Vzz_axis": "at 88° to the line to its nearest atom, an H", "isotope": "14N", "quadrupole_coupling_size_MHz": 5.32, "highest_NQR_line_MHz": 4.91}, "N3": {"Vzz_1e21_V_per_m2": -2.56, "asymmetry": 0.15, "Vzz_axis": "at 61° to its shortest bond (to O)", "isotope": "14N", "quadrupole_coupling_size_MHz": 1.27, "highest_NQR_line_MHz": 0.999}, "N4": {"Vzz_1e21_V_per_m2": -11.6, "asymmetry": 0.72, "Vzz_axis": "at 85° to the line to its nearest atom, an H", "isotope": "14N", "quadrupole_coupling_size_MHz": 5.71, "highest_NQR_line_MHz": 5.31}, "S": {"Vzz_1e21_V_per_m2": 22.4, "asymmetry": 0.41, "isotope": "33S", "quadrupole_coupling_size_MHz": 37.6, "highest_NQR_line_MHz": 19.3}}}, "ground_state": {"method": "r²SCAN+rVV10", "program": "dft", "energy_above_hull_meV_per_atom": 303, "magnetic_order": "none"}, "notes_on_the_results": {"notes": ["By Löwdin's projections, N1's p orbital along the axis of Vzz holds 1.61 electrons, and the two across it 1.30 each on average; N2's p orbital along the axis of Vzz holds 1.65 electrons, and the two across it 1.17 each on average; N4's p orbital along the axis of Vzz holds 1.65 electrons, and the two across it 1.16 each on average. These counts move charge from anions to cations, so they compare only between sites with like neighbours, and to about 0.03 electron. In our tests such counts followed large changes of a gradient, but not always those of about 10%.", "The remaining notes are on the crystal's structure and ground state.", "In our tests on crystals of molecules, so narrow a gap in r²SCAN+rVV10 was typically 25 to 40% narrower than HSE06's, which may itself be too narrow."]}, "run_times": {"this_property": ["r²SCAN+rVV10 single point with electric field gradients (54 atoms, 90 k-points): 25 s on 16 vCPUs (AMD EPYC).", "r²SCAN+rVV10 single point (54 atoms, 90 k-points): 39 s on 16 vCPUs (AMD EPYC).", "Together these used 17 vCPU-minutes."]}}